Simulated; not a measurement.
{"material": "R-3m Bi(01-12) on Fm-3m LaBi(100)", "family": "joints between two conductors", "design": {"substrate": "LaBi", "film": "Bi", "fit": 1}, "method": "One abrupt interface between two stoichiometric slabs in vacuum, at 0 K, with the film strained to the substrate. Indices are on the axes of each space group's standard setting. Each crystal was relaxed beforehand in r²SCAN+rVV10 in VASP. The learned potential PET-MAD ranked its faces and endings, and with D3 chose the arrangement, and but for magnetic metals and some other magnets set the film's thinning and inner displacements and each slab's far face, which DFT holds as they are. r²SCAN+rVV10 in our DFT code (PAW, 480 eV, dipole correction) relaxed up to 6 Å on each side of the interface, and the same atoms of each slab alone, for up to three pairs of endings. The values are those of the pair with the highest work of separation less the cost of its two cuts, which is the potential's less what the bare slabs gain in DFT.", "check_against_measurements": {"summary": "The works were compared with published values for 30 pairs. The 6 pairs of solid elements, whose values rest on estimated surface energies, were 0.27 J/m² off (root mean square), but the 24 of a metal on a carbide, nitride or boride, mostly measured as liquid drops and then raised by 28% (the median by which the solid metals' calculated surface energies exceed their liquids' measured surface tensions), were 1.3 J/m² too high on average, and their differences hardly beat predicting none (1.15 against 1.26 J/m²). The work functions of 41 faces, nearly all of elements, were 0.31 eV off, and 0.11 eV too low on average. Works between other compounds, and the distance, are unchecked. About a fifth of the library was added after this comparison: most of its magnets, ordered alloys and semimetals, every crystal of over 24 atoms, and those with Pr, Nd or a noble gas.", "properties": {"work of separation": {"bar": "missed, with an error in a change of 1.18 J/m², against a bar of 0.45 and 1.44 for predicting no change", "least_change_taken_as_resolved": "1.45 J/m²"}, "contact potential": {"bar": "missed, with an error in a change of 0.41 eV, against a bar of 0.30 and 0.82 for predicting no change", "least_change_taken_as_resolved": "0.45 eV"}}}, "warnings": ["So thin a slab of Bi(01-12) tends to pair its four planes into two bilayers, and then lacks the bulk's interior.", "Nothing tests how far the two crystals would react in time, or whether this interface could be grown. Other faces, endings or oxygen contents can give very different values."], "caution": "Some of these results are doubtful; see the notes after them.", "substrate": {"formula": "LaBi", "space_group": "Fm-3m", "lattice_lengths_A": [6.63, 6.63, 6.63], "face": "(100)", "cells_in_the_ending": 1, "outer_planes_before_relaxing": "LaBi, LaBi at 3.3 Å", "on_the_relaxed_bare_face": "each element's outermost atom lies at a depth of 0.0 Å for Bi and 0.2 Å for La", "bare_work_function_eV": 3.82}, "film": {"formula": "Bi", "space_group": "R-3m", "lattice_lengths_A": [4.524, 4.524, 12.052], "face": "(01-12)", "cells_in_the_ending": 1, "outer_planes_before_relaxing": "Bi₂, Bi₂ at 3.4 Å", "note": "The lattice lengths are the unstrained crystal's, and the bare levels the strained film's.", "bare_work_function_eV": 4.15}, "fit": "1 cell of Bi(01-12) on 1 of LaBi(100), with [01-1-1] along [011], in 22.0 Å² and 16 atoms; the film is strained by +3.6% and −2.2% in the plane and +0.1% along its normal", "values": {"work_of_separation_J_per_m2": 0.81, "shortest_distance_across_A": 3.61, "contact_potential_eV": 0.33}, "standard_errors": {"contact_potential_eV": 0.09}, "definitions": {"work_of_separation_J_per_m2": "The energy to part the interface into two relaxed slabs, with the film still strained.", "shortest_distance_across_A": "The shortest distance between an atom of the substrate and one of the film.", "contact_potential_eV": "The film's work function less the substrate's, on the bare faces that join.", "standard_errors": "Rough allowances for tied endings, a field in a slab, charge in r²SCAN's bands or a semimetal's gap on the k-mesh. They aren't statistical, and leave out the method's own error."}, "search": ["the learned potential PET-MAD, with D3's dispersion, relaxed 32 placings, and has a work of separation of 0.82 J/m² for this one", "LaBi ends, before relaxing and in one cell of its face, in LaBi, LaBi at 3.3 Å", "Bi ends, before relaxing and in one cell of its face, in Bi₂, Bi₂ at 3.4 Å"], "other_endings": [], "bonding": "shortest distance across 3.61 Å (Bi–La, the film's atom first); contacts within 1.17 times their covalent radii and 0.7 Å of both atoms' shortest: Bi–La 18.2 per nm² at 3.61–3.70 Å", "structure": {"cell_A": [[4.688, 0.0, 0.0], [0.0, 4.688, 0.0], [0.0, 0.0, 35.84]], "symbols": "La Bi La Bi La Bi La Bi Bi Bi Bi Bi Bi Bi Bi Bi", "substrate_atoms": 8, "positions_from_the_learned_potential_A": [[2.34, 2.36, 6.82], [4.68, 0.02, 6.68], [4.69, 0.01, 9.97], [2.34, 2.35, 10.03], [2.37, 2.35, 13.28], [0.01, 4.69, 13.36], [4.64, 4.68, 16.81], [2.3, 2.33, 16.49], [4.64, 2.3, 29.16], [1.92, 4.65, 29.13], [2.21, 4.64, 26.09], [4.21, 2.3, 26.09], [4.65, 2.33, 22.68], [1.97, 4.67, 22.67], [2.18, 4.67, 19.59], [4.26, 2.33, 19.6]], "relaxed_positions_A": [[2.34, 2.36, 6.82], [4.68, 0.02, 6.68], [4.69, 0.01, 9.97], [2.34, 2.35, 10.03], [2.33, 2.35, 13.3], [-0.02, 4.69, 13.34], [4.62, 4.69, 16.73], [2.25, 2.34, 16.53], [4.75, 2.31, 29.09], [2.04, 4.66, 29.06], [2.33, 4.66, 26.02], [4.33, 2.32, 26.03], [4.64, 2.32, 22.67], [1.98, 4.67, 22.61], [2.24, 4.67, 19.5], [4.29, 2.33, 19.56]], "largest_force_eV_per_A": 0.05}, "notes_on_the_results": {"warnings": ["LaBi has few states at its Fermi level, which its faces, strain or doping can therefore move, and it's calculated without spin–orbit coupling. On this k-mesh its slab shows a gap of 0.19 eV, within which that level is unsure, and the standard errors allow half of it.", "Bi has few states at its Fermi level, which its faces, strain or doping can therefore move, and it's calculated without spin–orbit coupling."]}, "run_times": ["structure search with the learned potential PET-MAD and D3 (16 atoms): 101 s on 16 vCPUs (AMD EPYC).", "r²SCAN+rVV10 relaxation of a slab in our DFT code, 3 runs (8 to 16 atoms): 22 to 54 s each on 16 vCPUs (AMD EPYC, Intel Xeon).", "r²SCAN+rVV10 single point of a slab in our DFT code, 3 runs (8 to 16 atoms): 12 to 95 s each on 16 vCPUs (AMD EPYC, Intel Xeon)."]}